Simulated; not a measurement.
{"formula": "Sr2Mg12Ag5", "space_group": "R-3m", "property": "optical response and colour of a metal", "method": {"name": "r²SCAN", "program": "dft", "known_error": "In our tests on 21 metals, its reflectance near 633 nm missed the measured one by 4 percentage points in the median, but by 19 to 28 in copper, TiN and AuAl₂, and in an earlier test by 38 in VN."}, "notes": ["The spectrum is that of independent particles, without local fields or spin–orbit coupling. The free electrons' damping isn't calculated, but taken as 0.1 eV. The transitions between bands are smeared by 0.1 eV, and their lifetimes, which would smooth peaks and dips, are left out.", "A reflectance is a flat surface's at normal incidence, and the colour is that of its mirror reflection in daylight. They and ε are means over polarisations. The film is free-standing and has that mean ε, and the sunlight is AM1.5G. The sphere is far smaller than the wavelength, and a value for a range is a mean over photon energy.", "r²SCAN puts the filled d bands of Ag too high, so any transitions from them begin too low, in a true metal by some tenths of an eV.", "The lowest plasmon is taken as the first energy at which ε₁ rises through zero with an ε₂ under 2, or under 5 if that zero is sharp. The strongest peak of energy loss can lie far higher. Over 8 eV ε₁ often grazes zero, so the plasmon can be many eV wide, and another zero could have counted. Its energy hasn't been tested against measurement."], "structure": {"cell": {"a": 10.148, "c": 14.718}, "sites": [["Sr", "6c", 0, 0, 0.3463], ["Mg", "18f", 0.2877, 0, 0], ["Mg", "18h", 0.154, 0.846, 0.183], ["Ag", "6c", 0, 0, 0.0976], ["Ag", "9d", 0.5, 0, 0.5]], "relaxed_in": "r²SCAN", "starting_structure": "a calculated one from the Alexandria database"}, "values": {"unscreened_plasma_energy_of_free_electrons_eV": 4.15, "least_unscreened_plasma_energy_over_polarisations_eV": 3.96, "polarisation_of_plasmon_and_onset": "along c", "lowest_plasmon_eV": 9.16, "interband_onset_eV": null, "reflectance_percent": {"450 nm": 71, "550 nm": 72, "633 nm": 72, "650 nm": 72}, "permittivity_at_633_nm": {"ε1": -13, "ε2": 13}, "interband_ε2": {"0.5 eV": 149, "0.75 eV": 83, "1 eV": 40, "1.25 eV": 23, "1.5 eV": 13, "2 eV": 12, "3 eV": 6.0, "5 eV": 1.9}, "plasmonic_quality_−ε1/ε2_at_633_nm": 1.1, "colour_CIELAB": {"L*": 88, "a*": 0, "b*": 1, "C*": 1}, "sunlight_absorbed_by_an_opaque_piece_percent": 22, "daylight_through_a_10_nm_film_percent": 32, "width_of_hyperbolic_range_eV": 0.0, "absorption_of_a_small_sphere_in_water_um2_per_um3": {"400 to 700 nm": 19, "700 to 1350 nm": 2.7}, "mean_interband_ε2_from_800_to_2500_nm": 54}, "ground_state": {"method": "r²SCAN", "program": "dft", "energy_above_hull_meV_per_atom": 48, "magnetic_order": "none"}, "notes_on_the_results": {"notes": ["The free electrons' plasma energy is 4.15 eV (4.0 across c and 4.5 along c). The plasmon is given for light polarised along c, where the crystal conducts best. With the transitions between bands, the lowest plasmon lies at 9.16 eV, where that polarisation's ε₁ rises through zero and ε₂, with the free electrons' part, is 0.66.", "For light polarised along c, the ε₂ of the transitions between bands is already over 1 at 0.3 eV, the lowest energy that is looked at, so no onset is given. A clear window, in which it stays under 1 just above the plasmon, is looked for only where the plasmon lies under 5 eV.", "At 633 nm, depending on the polarisation, it reflects 71% across c and 74% along c, a contrast of 3 points.", "Between 0.5 and 5 eV, a small sphere of it in water absorbs with its most prominent peak at 4.78 eV, where its cross-section for each volume is 231 μm² per μm³ and ε is −3.1 + 2.0i for the polarisation that absorbs most. The sphere's plasmon needs ε₁ near −3.5 and a small ε₂."]}, "run_times": {"this_property": ["r²SCAN single point with independent-particle optics (19 atoms, 175 k-points, 253 bands, k·p interpolation between the k-points): 1.8 min on 16 vCPUs (Intel Xeon)."]}}